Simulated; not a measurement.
{"formula": "HfSi", "space_group": "Pnma", "property": "dilute substitutional solute", "of": {"solute": "Y"}, "method": {"name": "r²SCAN supercell, relaxed in a fixed cell and corrected for its strain", "program": "dft", "known_error": "In pure non-magnetic metals, plain r²SCAN missed 22 measured heats of solution by 0.13 eV on average and up to 0.5, 32 changes of volume by 0.6 Å³ and up to 3.8, with transition metals' the worst, and 18 bindings with a vacancy by 0.07 eV and up to 0.2, and all three heats at saturation were 0.3 to 0.7 eV too high; no compound was checked."}, "notes": ["One atom of Y took the place of one of Hf or Si in a supercell of 48 atoms that repeats every 9.4 Å, and the atoms were relaxed in the fixed cell. Each of two unlike sites was calculated.", "The values leave out spin–orbit coupling."], "structure": {"cell": {"a": 6.868, "b": 3.772, "c": 5.226}, "sites": [["Hf", "4c", 0.1755, 0.25, 0.1257], ["Si", "4c", 0.043, 0.25, 0.6392]], "relaxed_in": "r²SCAN", "starting_structure": "a measured one from the Crystallography Open Database"}, "values": {"replaces": "Hf", "heat_of_solution_from_its_element_eV": -1.2, "chemical_potential_of_the_replaced_atom_for_that_heat_from_its_element_eV": -1.71, "heat_of_solution_at_saturation_eV": 0.6, "change_of_volume_Å3_per_solute_atom": 7.9}, "ground_state": {"method": "r²SCAN", "program": "dft", "energy_above_hull_meV_per_atom": 0, "magnetic_order": "none"}, "notes_on_the_results": {"notes": ["Its heat of solution on Hf is −1.20 eV, counted from hcp Y (space group P6_3/mmc, ferromagnetic in r²SCAN, unlike the real metal; the moments lower that metal by about 40 meV per Y atom), so dissolving it gives off heat. That is for the growth of the host that favours the solute most, with a chemical potential, counted from the element at 0 K, of −1.71 eV for Hf, in equilibrium with elemental Si. The heat would be 4.49 eV on Si, in the growth that favours each. So those differences needn't be site preferences. The Y prefers the site of Hf to that of Si by 6.62 eV where the host is grown poorest in Hf, and the site of Hf to that of Si by 4.77 eV where it is poorest in Si. At saturation the heat on Hf is 0.60 eV, with chemical potentials, counted from the elements at 0 K, of −1.60 eV for Y and −1.52 eV for Hf, in equilibrium with solid YSi from the Materials Project. The higher the heat at saturation, the less dissolves.", "With the Y on Hf, relaxing moves the nearest atoms: 7 Si by 0.04 Å outwards on average. The Y stays on the site, and as nearest neighbours has 7 Si at 2.75 to 2.91 Å. By the cell's stress and the host's bulk modulus, each atom of Y would swell the crystal by 7.9 Å³, or 47% of a mean atom's volume. For the fixed cell's strain, 0.02 eV has been taken off its energy there. This state has no moments, and no run started with one on the solute.", "On Si the Y would change the volume by +16.6 Å³, ends 0.57 Å off the site, and has 6 Hf at 2.69 to 3.05 Å and 3 Si at 2.75 to 3.13 Å.", "No site between the atoms was calculated. Each cell was relaxed again after the Y had been pushed 0.3 Å off its place, so that no symmetry could hold it. That gained no more than 0.02 eV. A lower form may still have been missed. Zero-point motion and the entropy of vibrations are left out."]}, "run_times": {"this_property": ["Choice of a supercell: 3 s on 16 vCPUs (AMD EPYC).", "r²SCAN single point (8 atoms, 1,080 k-points): 1.8 min on 16 vCPUs (AMD EPYC).", "r²SCAN single point, 2 runs (8 atoms, 1,080 k-points): 80 s to 3.5 min each on 4 vCPUs (Intel Xeon).", "r²SCAN relaxation in a fixed cell, 6 runs (48 atoms, 24 k-points): from 53 s (4 steps) to 1.9 min (9 steps) on 16 vCPUs (AMD EPYC), summing to 7.4 min.", "r²SCAN single point, 2 runs (48 atoms, 180 k-points): 4.4 to 4.6 min each on 16 vCPUs (AMD EPYC).", "Together these used 5.2 vCPU-hours.", "Its runs, timed or not, include those on the perfect crystal, but not any shared ones behind its elements' energies and its competing phases."]}}